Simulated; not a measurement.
{"material": "amorphous Zn₄₉Mg₂₆Al₁₈Ga₇ oxide", "nominal_atomic_percent": {"Al": 8.47, "Ga": 3.29, "Mg": 12.24, "O": 52.94, "Zn": 23.06}, "how_its_cells_were_made": "The learned potential PET-MAD-S 1.6 cooled 6 melts of about 101 atoms (starting temperature 3000 to 3400 K) at 67 to 210 K/ps, with its pressure corrected to DFT's, to 45% of their starting temperature, and then to 300 K in a few ps. VASP, in r²SCAN+rVV10 without spin, then relaxed each glass's atoms and volume at 0 K. Springs kept the hot anions from pairing. So fast a quench leaves more disorder than a real glass has, and the composition may really crystallise or unmix.", "cells": 6, "density": {"method": "The volume that VASP's r²SCAN+rVV10 gave after the learned potential's quench.", "known_error": "It was 4% from the measured density (root mean square) in 45 oxide glasses and dense films.", "g_per_cm3": 4.43}, "thermal_conductivity": {"method": "Calculated by the harmonic theory of Allen and Feldman, in r²SCAN+rVV10 without spin, by our plane-wave PAW DFT code. That relaxed each cell's atoms again at its volume, to 0.003 eV/Å, and found its force constants by perturbation theory, at 500 eV and Γ. They were interpolated to 4×4×4 wavevectors, with the long-ranged forces of the Born charges. A mode's diffusivity sums its couplings to the others by the heat flux, and we gave that sum's delta function a Gaussian's standard deviation of 1.1 to 1.2 meV, which is four spacings of the lower half of the modes. The modes have Bose–Einstein statistics, and the structure is frozen at every temperature. Anharmonicity, the long free paths of sound waves, any electrons' heat and a film's interfaces are left out.", "known_error": "It usually reads low, and it failed its check on films. For about 55 bulk oxide glasses at room temperature, it gave a median 0.8 of the measured value, and 0.65 to 1.1 for eight in ten. About a quarter of those were measured as diffusivities, which we multiplied by our own heat capacities. For 19 oxide and nitride films the median was 0.8 too, but that range was 0.5 to 1.6, and it predicted the changes between one laboratory's films no better than assuming none. In–Zn and In–Ga–Zn oxides read 0.45 to 0.75, and no oxide of Hf or Zr could be checked. Other temperatures are nearly unchecked, and the cold values can be much lower still, as Si₃N₄'s was at 100 K.", "numerical_tests": "In tests on three to fourteen oxide cells each, other k-points, a higher cutoff or HSE06 moved the value at 300 K by under 2%. Twice the atoms moved Al₂O₃'s by 2%, and SiO₂'s by −1 ± 8%. VASP's force constants, with our own sum, agreed within 3% in two cells.", "cautions": ["Some of these results are doubtful; see the notes after them."], "at_300_k_w_per_m_k": 0.906, "its_standard_error_over_the_cells": 0.01, "by_cell_at_300_k_w_per_m_k": {"1": 0.883, "2": 0.883, "3": 0.936, "4": 0.936, "5": 0.917, "6": 0.881}, "thermal_diffusivity_at_300_k_mm2_per_s": 0.34, "by_temperature_w_per_m_k": {"100 K": 0.463, "150 K": 0.639, "200 K": 0.762, "250 K": 0.847, "300 K": 0.906, "400 K": 0.978, "500 K": 1.02, "600 K": 1.04}, "notes_on_the_results": {"cautions": ["In cell 3, some interpolated modes away from Γ are imaginary, and are left out."]}}, "minimum_thermal_conductivity": {"method": "Cahill and Pohl's formula, for comparison, with the speeds of sound from Voigt's averages of VASP's r²SCAN+rVV10 elastic constants. For those a learned potential proposed how the ions follow a strain.", "known_error": "For about 75 oxides and nitrides, the value at 300 K was a median 1.0 times the measured one, and 0.7 to 1.6 for eight in ten. Such cells' Young's moduli average about a fifth under the measured ones, so the speeds are probably a tenth low.", "longitudinal_and_transverse_speeds_km_per_s": [5.94, 3.05], "at_300_k_w_per_m_k": 1.1, "at_high_temperature_w_per_m_k": 1.3}, "thermodynamics": {"method": "Our harmonic sums over the same r²SCAN+rVV10 modes of our DFT code, at constant volume.", "known_error": "They weren't checked against measurements. They leave out anharmonicity, expansion, the glass transition and the configurational entropy.", "heat_capacity_j_per_g_k": {"100 K": 0.244, "150 K": 0.369, "200 K": 0.47, "250 K": 0.545, "300 K": 0.601, "400 K": 0.672, "500 K": 0.713, "600 K": 0.738}, "vibrational_entropy_at_300_k_j_per_k_and_mole_of_atoms": 19.4, "zero_point_energy_mev_per_atom": 69.4}, "vibrations": {"method": "Our sums over the same harmonic r²SCAN+rVV10 modes and Allen–Feldman diffusivities of our DFT code, with the cells pooled. A participation ratio is 1 where all atoms share a mode's energy equally.", "known_error": "They weren't checked against measurements. In four cells of various glasses, VASP's wavenumbers agreed within about 5 cm⁻¹ (root mean square). So small a cell describes the lowest band poorly, and overstates a localised mode's participation ratio.", "columns": ["per cent of the modes", "their mean diffusivity in mm²/s", "per cent of the conductivity at 300 K", "their mean participation ratio at Γ", "per cent of the infrared intensity at Γ, by the Born charges of every cell"], "by_wavenumber_per_cm": {"0 to 50": [1.2, 0.977, 4.7, 0.07, 0.3], "50 to 100": [7.3, 0.478, 13.5, 0.23, 1.0], "100 to 150": [10.5, 0.425, 16.9, 0.29, 1.8], "150 to 200": [8.8, 0.413, 13.5, 0.37, 2.6], "200 to 250": [7.4, 0.383, 10.1, 0.41, 2.9], "250 to 300": [6.9, 0.345, 8.1, 0.41, 4.4], "300 to 350": [7.2, 0.31, 7.2, 0.4, 6.9], "350 to 400": [7.2, 0.296, 6.4, 0.37, 9.6], "400 to 450": [6.9, 0.264, 5.1, 0.35, 10.5], "450 to 500": [6.7, 0.238, 4.1, 0.29, 13.3], "500 to 550": [6.6, 0.216, 3.4, 0.27, 12.1], "550 to 600": [5.9, 0.202, 2.6, 0.23, 7.9], "600 to 650": [5.1, 0.18, 1.8, 0.19, 6.4], "650 to 700": [4.4, 0.159, 1.2, 0.15, 6.1], "700 to 750": [3.0, 0.136, 0.6, 0.12, 4.5], "750 to 800": [2.4, 0.115, 0.4, 0.09, 4.4], "800 to 850": [1.8, 0.152, 0.3, 0.06, 3.8], "850 to 900": [0.7, 0.079, 0.1, 0.04, 1.4], "900 to 950": [0.1, 0.029, 0.0, 0.02, 0.2]}}, "dielectric_response": {"method": "Perturbation theory in r²SCAN+rVV10 by our DFT code, on a shifted 2×2×2 mesh, with the ions' part from the harmonic modes at Γ. One soft mode can dominate that part in a cell, so these are medians over every cell.", "known_error": "These weren't themselves checked against measurements. In 356 oxide cells both constants were a median 2% above those of a method in VASP, whose static constant erred by about 25% against measured oxides. That one was 1.6 to 1.8 times too high for five of nine films with much La or Zr, and only 0.4 to 0.6 of the four highest measured constants, those of Nb₂O₅, SrTa₂O₆, LaLuO₃ and a bismuth borate.", "electronic_dielectric_constant": 3.45, "static_dielectric_constant": 13.3, "mean_born_charges_e": {"Al": 2.68, "Ga": 2.75, "Mg": 1.99, "O": -1.94, "Zn": 2.02}}, "notes_on_the_results": {"remarks": ["1 of the 6 melts showed Bragg peaks at first, and ended amorphous only when cooled again, faster."]}, "run_times": ["r²SCAN+rVV10 relaxation, perturbation theory with a field and Allen–Feldman sums in our DFT code, 6 runs (100 to 104 atoms): 516 to 630 s each on 16 vCPUs (AMD EPYC)."]}